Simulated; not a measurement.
{"formula": "Ti2V4Al3C3", "space_group": "C2/c", "property": "plasma frequency and Fermi velocity", "method": {"name": "r²SCAN", "program": "The DFT code and BoltzTraP2 26.3.1", "known_error": "In our tests on 28 metals, its plasma frequencies missed the measured ones by 13% in the median and were mostly too high, most of all in the magnets Fe and FeSn, at 1.7 and 2.6 times the measured."}, "notes": ["BoltzTraP2 interpolated the bands from 1587 irreducible k-points. The sums over the Fermi surface are at 300 K, without spin–orbit coupling. The plasma frequency is Drude's, unscreened. All electrons are taken to have one mean free path λ, which isn't calculated. Correlations that make electrons heavier are left out."], "structure": {"cell": {"a": 8.804, "b": 5.082, "c": 13.621, "beta": 102.54}, "sites": [["Ti", "8f", 0.0508, 0.0821, 0.9075], ["V", "8f", 0.1109, 0.4131, 0.0824], ["V", "8f", 0.2241, 0.4183, 0.4176], ["Al", "4e", 0, 0.5538, 0.25], ["Al", "8f", 0.1816, 0.0976, 0.2509], ["C", "4c", 0.25, 0.25, 0], ["C", "8f", 0.0849, 0.2548, 0.4999]], "relaxed_in": "r²SCAN", "starting_structure": "a calculated one from the Open Quantum Materials Database"}, "values": {"plasma_frequency_eV": 2.74, "rms_fermi_velocity_1e5_m_per_s": 2.88, "resistivity_times_mean_free_path_1e-16_ohm_m2": 20.5, "lowest_plasma_frequency_eV": 1.73, "highest_plasma_frequency_eV": 3.17, "resistivity_times_mean_free_path_along_best_axis_1e-16_ohm_m2": 16.2, "resistivity_times_mean_free_path_along_worst_axis_1e-16_ohm_m2": 39.8}, "ground_state": {"method": "r²SCAN", "program": "dft", "energy_above_hull_meV_per_atom": 0, "magnetic_order": "none"}, "notes_on_the_results": {"notes": ["The plasma frequency is 3.17 eV along a, 3.08 along b and 1.73 normal to the ab plane, with a root mean square of 2.74. On their own k-mesh, these sums have 0.43 states per eV and atom at the Fermi level.", "The resistivity times λ is 16.2 × 10⁻¹⁶ Ω m² along a, 16.8 along b and 39.8 normal to the ab plane, with a harmonic mean of 20.5."]}, "run_times": {"this_property": ["r²SCAN single point with band energies, 8 runs (24 atoms, 192 k-points): from 18 s (bands at 70 k-points) to 58 s (bands at 793 k-points) on 16 vCPUs (AMD EPYC), summing to 5.7 min.", "BoltzTraP2, band interpolation and Boltzmann transport, 4 runs (24 atoms): from 3 s (10 bands, 70 irreducible k-points) to 11 s (11 bands, 1,587 irreducible k-points) on 4 vCPUs (AMD EPYC), summing to 20 s.", "Together these used 92 vCPU-minutes."]}}